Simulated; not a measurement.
{"formula": "CaAgBi", "space_group": "P6_3mc", "property": "effective masses", "method": {"name": "r²SCAN+rVV10 without spin–orbit coupling or phonons, as the bare bands' conductivity masses, averaged over each edge's carriers at 300 K", "program": "The DFT code and BoltzTraP2 26.3.1", "known_error": "Our tests don't cover masses that fail their checks, or that are from a gap under 0.1 eV."}, "caution": "Some of these results are doubtful; see the notes after them.", "values": {"electron_mass_mₑ": null, "hole_mass_mₑ": null}, "structure": {"cell": {"a": 4.826, "c": 7.762}, "sites": [["Ca", "2a", 0, 0, 0], ["Ag", "2b", "1/3", "2/3", 0.1833], ["Bi", "2b", "1/3", "2/3", 0.7842]], "relaxed_in": "r²SCAN+rVV10", "starting_structure": "a calculated one from the Materials Project"}, "ground_state": {"method": "r²SCAN+rVV10", "program": "dft", "energy_above_hull_meV_per_atom": 0, "magnetic_order": "none"}, "notes_on_the_results": {"notes": ["Carrier masses, by BoltzTraP2 on the DFT code's bands in r²SCAN+rVV10 without spin–orbit coupling, whose gap is 0.10 eV. They are averaged over the carriers in all of a band edge's valleys at 300 K, with one relaxation time. Below, k is in the reciprocal axes of the conventional cell. The figures in these notes are only a guide, and aren't given as values.", "Electrons, whose edge lies at Γ: 0.17 mₑ in the ab plane and 0.14 along c, with a harmonic mean of 0.16. Their density-of-states mass, with all bands and valleys, is 0.19 mₑ. At the edge's own wavevector, the next band lies 0.19 eV higher. Among the states within 0.1 eV of the edge, that vertical distance falls to about 0.10 eV.", "Holes, whose edge lies at a point near k = (0.02, 0.01, 0): 0.30 mₑ in the ab plane and 0.15 along c, with a harmonic mean of 0.23. Their density-of-states mass, with all bands and valleys, is 0.41 mₑ. At the edge's own wavevector, the next band lies 0.08 eV lower. Among the states within 0.1 eV of the edge, that vertical distance falls to zero.", "With a gap under 0.1 eV the masses are unsure, since a slight error in the levels could close it, or change a light mass greatly.", "The remaining notes are on the crystal's structure and ground state.", "In r²SCAN+rVV10, a gap as narrow as this crystal's is often half the real one, or less."]}, "run_times": {"this_property": ["r²SCAN+rVV10 single point with band energies, 4 runs (6 atoms, 196 k-points): from 16 s (bands at 1 k-point) to 32 s (bands at 126 k-points) on 4 vCPUs, summing to 87 s.", "r²SCAN+rVV10 single point with band energies, 3 runs (6 atoms, 196 k-points): from 8 s (bands at 195 k-points) to 30 s (bands at 320 k-points) on 16 vCPUs (AMD EPYC), summing to 62 s.", "BoltzTraP2, band interpolation and Boltzmann transport (6 atoms, 4 bands, 379 irreducible k-points): 26 s on 4 vCPUs (Intel Xeon).", "Together these used 24 vCPU-minutes."]}}